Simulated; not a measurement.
{"formula": "YPdIn2", "space_group": "I4mm", "property": "Bader charges", "method": {"name": "r²SCAN, with Bader's analysis of the density", "program": "our DFT code", "known_error": "In our tests on over 100 crystals, our DFT code's and VASP's mean charges of an element differed by 0.01 e in the median, and by about 0.3 e at most, in perchlorates, where our DFT code's match a calculation with all the electrons."}, "notes": ["Sites are numbered by element in the order of the structure's list, and are given only where an element's atoms differ by 0.05 e or more.", "A Bader charge is not an oxidation state: in a salt it's usually smaller, and in an alloy it also counts how the atoms share the space.", "Our own script averages the atoms' charges, and gives any maximum of the density on a bond between two like atoms of a non-metal or metalloid to those atoms.", "Electrons between the atoms, as in an electride, count as an atom's unless the density has a maximum there."], "caution": "The crystal's structure or ground state is in some doubt; see the notes after the results.", "structure": {"cell": {"a": 13.791, "c": 9.152}, "sites": [["Y", "2a", 0, 0, 0], ["Y", "2a", 0, 0, 0.47], ["Y", "8c", 0.2025, 0.2025, 0.5856], ["Y", "8d", 0.2796, 0, 0.0719], ["Pd", "4b", 0, 0.5, 0.3457], ["Pd", "8c", 0.161, 0.161, 0.927], ["Pd", "8d", 0.215, 0, 0.4346], ["In", "8c", 0.1316, 0.1316, 0.2382], ["In", "8d", 0.1629, 0, 0.7426], ["In", "8d", 0.3826, 0, 0.5964], ["In", "16e", 0.1416, 0.3507, 0.3352]], "relaxed_in": "r²SCAN", "starting_structure": "a calculated one from the Materials Cloud three-dimensional crystals database, as copied in the data set Massive Atomic Diversity"}, "values": {"mean_charges_e": {"Y": 1.64, "Pd": -1.19, "In": -0.22}, "charges_of_unlike_sites_e": {"Y1": 1.66, "Y2": 1.71, "Y3": 1.65, "Y4": 1.61, "Pd1": -0.88, "Pd2": -1.34, "Pd3": -1.2, "In1": -0.36, "In2": -0.21, "In3": 0.07, "In4": -0.31}, "mean_basin_volumes_Å3": {"Y": 16.4, "Pd": 23.2, "In": 23.7}}, "ground_state": {"method": "r²SCAN", "program": "our DFT code", "energy_above_hull_meV_per_atom": 0, "magnetic_order": "none"}, "notes_on_the_results": {"notes": ["The remaining notes are on the crystal's structure and ground state.", "Learned potentials relaxed some other structures of this formula and put them higher, and DFT didn't calculate them, so one may still be lower."]}, "run_times": {"this_property": ["Our DFT code, r²SCAN single point with Bader charges (40 atoms, 108 k-points): 2.0 min on 16 vCPUs (Intel Xeon)."]}}